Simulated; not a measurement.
{"formula": "Bi2MgSe4", "space_group": "R-3m", "property": "point defect", "of": {"defect": "Al on Mg's site"}, "method": {"name": "HSE06 supercell at one k-point, with the atoms held where r²SCAN+rVV10 left them after a search in PBEsol, and corrected for its size", "program": "VASP 6.6.1, with our DFT code for the band gap and the permittivities, and pydefect 0.10.1 for the correction"}, "notes": ["Charges from +1 to −1 were calculated, in a supercell of 49 atoms whose images lie 10.8 Å apart. There, at one mean-value k-point, away from Γ, VASP relaxed ten defect structures with PBEsol, and then, with r²SCAN+rVV10, the best at each charge that the defect held. A relaxation stops, often at its first step in the second functional, once it is predicted to gain under 4 meV more in the first or 8 meV in the second, and that gain is counted. One that runs out of steps may have up to 50 meV left. The size correction (after Kumagai and Oba) uses a static permittivity of 14 to 53 by axis.", "Only the nearest neighbours are listed, so longer bonds may be left out.", "A shallow level's depth isn't the hybrid's own, since the model takes its mass and permittivity from the study in r²SCAN.", "The remaining notes are on the crystal's structure and ground state.", "The ground state's two gaps alone don't show whether spin–orbit coupling has inverted the bands.", "Without spin–orbit coupling, the gap in r²SCAN+rVV10 of a compound of Pb, Bi or Po can be far wider than the real one, as it is in PbTe and Bi₂Te₃.", "With spin–orbit coupling a gap in r²SCAN+rVV10 is usually too narrow, unless the bands are inverted, so it needn't be nearer the real one than the gap without."], "caution": "Some of these results are doubtful; see the notes after them.", "structure": {"cell": {"a": 4.072, "c": 39.001}, "sites": [["Mg", "3a", 0, 0, 0], ["Bi", "6c", 0, 0, 0.4226], ["Se", "6c", 0, 0, 0.1296], ["Se", "6c", 0, 0, 0.2958]], "relaxed_in": "r²SCAN+rVV10", "starting_structure": "a guess, made by putting other elements into a known structure and scaling its cell"}, "values": {"host_band_gap_eV": 1.2, "stable_charges": [1, 0], "transition_levels": [{"charges": "+1/0", "above_valence_band_eV": 1.2, "below_conduction_band_eV": 0.0, "kind": "shallow donor"}]}, "ground_state": {"method": "r²SCAN+rVV10", "program": "our DFT code", "energy_above_hull_meV_per_atom": 12, "magnetic_order": "none"}, "notes_on_the_results": {"notes": ["VASP then ran HSE06 on three of the defect's structures and on the perfect cell, with the atoms held. Those are the states that were stable in r²SCAN or might become so, and the hybrid hasn't tested any other charge. The valence-band top is the perfect cell's highest level, moved by r²SCAN's step from its k-point to the true top, and the gap of 1.2 eV is HSE06's by our DFT code. These values leave out spin–orbit coupling, which narrows the ground state's gap by 0.65 eV.", "As the Fermi level rises through the gap, the defect's charge goes from +1 to 0. (+1/0) is shallow: no deeper state of its electron was found, and a hydrogen-like model with a calculated band mass of 0.2 free-electron masses binds it by under 0.01 eV. No negative state was found to be stable in the gap (though the crossing (+1/−1) lies only 0.28 eV inside the conduction band).", "Counting from the valence-band top, the study from r²SCAN+rVV10's energies, in the same gap, has (+1/0) shallow, under 0.01 eV from the conduction-band bottom by a hydrogen-like model.", "At a charge of +1, it has 6 Se at 2.63 Å, where Mg had 6 Se at 2.77 Å.", "At a charge of −1 the extra electrons spread widely from each of the search's usual starting structures that settled in PBEsol, whose conduction band lies too low. So four distorted starting structures were relaxed again at a k-point where that band lies 0.15 eV higher. None gave a settled structure with those electrons localised in the gap. A DX centre isn't ruled out."], "on_the_method": {"known_error": "Twenty donors' levels were 0.13 eV from measured ones on average, but the eight deeper than 0.1 eV were 0.3 off and the worst 1.2."}}, "run_times": {"this_property": ["Our DFT code, r²SCAN single point, 2 runs (7 atoms): 7 s (64 k-points) and 13 s (256 k-points) on 4 vCPUs (AMD EPYC).", "Our DFT code, r²SCAN single point with band energies, 2 runs (7 atoms, 64 k-points): 6 s (bands at 3 k-points) and 12 s (bands at 48 k-points) on 4 vCPUs (AMD EPYC).", "Our DFT code, HSE06 single point with band energies (7 atoms, 100 k-points, bands at 3 k-points): 56 s on 16 vCPUs (AMD EPYC).", "Our DFT code, r²SCAN single point with band energies (7 atoms, 98 k-points, bands at 4 k-points): 7 s on 4 vCPUs (AMD EPYC).", "Our DFT code, r²SCAN DFPT Γ-point phonons, permittivity and Born charges with their ground state (7 atoms, 128 k-points, 432-point k-mesh for the density and further k-points of its own for the field's response): 67 s on 16 vCPUs (AMD EPYC).", "pydefect, finite-size charge corrections, 12 runs: 2 to 3 s each on 4 vCPUs, summing to 25 s.", "Its runs, timed or not, include those on the perfect crystal, and the semilocal search for the defect's structures."]}}